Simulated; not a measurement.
{"formula": "C9H6AuClN3PS3", "space_group": "P-1", "property": "refractive index and optical absorption", "method": {"name": "r²SCAN+rVV10 by independent particles, moved to HSE06's gap, without excitons, local fields, phonons or spin–orbit coupling", "program": "dft", "known_error": "In our tests on three crystals of molecules or rare-gas atoms the refractive index was 6 to 9% too high, partly because their relaxed cells are denser than the measured ones."}, "notes": ["Local fields, which are strong in a molecule or a molecular ion, would lower the index most along its bonds, and can halve the birefringence. If p, d or f levels of Au form a band edge, spin–orbit coupling mixes them, which can brighten a weak or forbidden transition, though not one that parity forbids, and can shrink the spread between polarisations.", "The onsets rest on HSE06's gap, which is too narrow in such crystals, and leave out excitons, which lower a real edge and so take back much of that error, or reverse it. In our two tests, that gap lay 0.3 and 0.4 eV above the measured edge of absorption.", "Coordinates of k are in the reciprocal axes of the conventional cell.", "The remaining notes are on the crystal's structure and ground state.", "In a crystal of molecules, the gap in r²SCAN+rVV10 was typically 35 to 45% narrower than by G₀W₀ in our tests."], "structure": {"cell": {"a": 8.45, "b": 8.598, "c": 9.496, "alpha": 91.24, "beta": 98.21, "gamma": 105.45}, "sites": [["Au", "2i", 0.0584, 0.4833, 0.3034], ["C", "2i", 0.0211, 0.0675, 0.1763], ["C", "2i", 0.1663, 0.861, 0.1868], ["C", "2i", 0.1772, 0.1128, 0.1392], ["C", "2i", 0.2866, 0.634, 0.0394], ["C", "2i", 0.299, 0.1267, 0.5419], ["C", "2i", 0.335, 0.4843, 0.8687], ["C", "2i", 0.3638, 0.2863, 0.5193], ["C", "2i", 0.4108, 0.6329, 0.8257], ["C", "2i", 0.4292, 0.7465, 0.3256], ["P", "2i", 0.2311, 0.6789, 0.2095], ["N", "2i", 0.2584, 0.9954, 0.1455], ["N", "2i", 0.2654, 0.4851, 0.9895], ["N", "2i", 0.4828, 0.6431, 0.4056], ["H", "2i", 0.066, 0.8613, 0.82], ["H", "2i", 0.1815, 0.0455, 0.4944], ["H", "2i", 0.2343, 0.2315, 0.1051], ["H", "2i", 0.304, 0.3581, 0.4488], ["H", "2i", 0.3278, 0.3706, 0.8138], ["H", "2i", 0.4689, 0.6603, 0.7316], ["S", "2i", 0.0246, 0.1274, 0.7781], ["S", "2i", 0.3952, 0.7809, 0.9404], ["S", "2i", 0.4339, 0.0618, 0.6622], ["Cl", "2i", 0.1073, 0.7183, 0.5826]], "relaxed_in": "r²SCAN+rVV10", "starting_structure": "a measured one from the Crystallography Open Database"}, "values": {"refractive_index_at_long_wavelengths": 1.95, "electronic_permittivity": 3.81, "refractive_index_at_589_nm": 2.01, "refractive_index_at_589_nm_by_polarisation": {"at 31° from c": 1.89, "at 27° from a": 1.98, "at 37° from b": 2.16}, "birefringence_at_long_wavelengths": 0.25, "birefringence_at_589_nm": 0.265, "abbe_number": 21, "onset_of_direct_absorption_at_1_per_μm_eV": 4.07, "onset_above_band_gap_eV": 0.05, "onset_of_direct_absorption_at_10_per_μm_eV": 4.27, "direct_absorption_at_589_nm_per_μm": 0, "efficiency_of_an_ideal_solar_cell_0.5_μm_thick_by_direct_absorption_percent": 0.0}, "ground_state": {"method": "r²SCAN+rVV10", "program": "dft", "energy_above_hull_meV_per_atom": 363, "magnetic_order": "none"}, "notes_on_the_results": {"notes": ["Every transition is moved up by 0.85 eV, which makes the least direct gap 4.05 eV, as in HSE06. The band gap in HSE06 is 4.02 eV, and without phonons nothing is absorbed between the two.", "The transition across r²SCAN+rVV10's least direct gap, at the zone-boundary point k = (0.5, 0, 0), is weak: its Kane energy 2|p|²/m is 0.10 eV, as a mean over polarisations. The first transition at that point whose mean Kane energy is 1 eV or more lies 1.30 eV higher.", "Some polarisation reaches 1 per μm at 4.05 eV, and at 4.21 eV all of them do, a spread of 0.17 eV. The first polarisation lies at 28° from c and the last at 33° from b, 78° apart.", "Up to 11 eV, the mean ε₂, smoothed by 0.1 eV, has peaks of 2.6 at 4.5 eV, 4.5 at 7.1 eV and 4.6 at 8.3 eV."]}, "run_times": {"this_property": ["HSE06 single point with band energies (48 atoms, 8 k-points, bands at 5 k-points): 19 s on 32 vCPUs (AMD EPYC).", "r²SCAN+rVV10 single point with independent-particle optics (48 atoms, 36 k-points, 247 bands, k·p interpolation between the k-points): 1.9 min on 16 vCPUs (Intel Xeon).", "r²SCAN+rVV10 single point with independent-particle optics (48 atoms, 36 k-points, 1 k-point for the optics, 74 empty bands): 37 s on 16 vCPUs (Intel Xeon).", "Together these used 50 vCPU-minutes."]}}